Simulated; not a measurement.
{"material": "amorphous SiO₂/largely crystalline HfO₂ with an oxide layer of 50% Dy and 50% V", "family": "dipole layers between amorphous silica and largely crystalline hafnia", "design": {"dopant": "Dy", "codopant": "V", "share": 50}, "added_cations_1e14_per_cm2": {"Dy": 3.63, "V": 3.63}, "method": "Learned potentials made this structure. NEP89 quenched the two films, and PET-MAD relaxed them, and then, with every mass set to 25 u, melted the middle of the stack at 5000 K, held it at 3200 K for 4.5 ps, cooled it to 1400 K in 9 ps and then to 100 K, and relaxed it. r²SCAN in our DFT code at 500 eV (PAW, Γ point, dipole correction) then relaxed it for up to 12 steps, towards 0.12 eV/Å. Atoms tagged 0 stayed where the potentials put them, and those tagged 2 moved as one body. The undoped stacks' and crystalline oxides' values were calculated beforehand in our DFT code, with the same PAW files. A threshold shift is the vacuum step of a blank, which is the same stack with a layer of HfO₂, less this stack's. The learned potential is poor for open 4f shells, so it melted Y in place of Dy, and only the DFT relaxation tells the two apart. There Dy is trivalent, with its 4f electrons held in the core, so their levels are left out of the gap.", "check_against_measurements": "This method missed its check: for six elements, differences between mean shifts were 0.32 V off, where 0.25 was allowed and predicting no change gives 0.44. That supports a large change's direction, and not its size. The other quantities are unchecked. Measured with Dy alone, in other stacks: about −0.25 V from a 1 nm cap, of which an unknown share reached the interface (Van Elshocht et al., Journal of Vacuum Science and Technology B 27, 209, 2009). No measured shift was compared for V.", "limits": "There is no silicon channel, gate metal or fixed charge, and the layer was put at the interface by hand. The potentials have no explicit long-range electrostatics. PET-MAD's energies favour large dipoles more than r²SCAN's do, so it probably exaggerates differences between layers. The slab's free faces can set its gap. The melt's height is fixed by an assumed volume for each oxide, which the added thickness mostly repeats.", "note": "This is one small glass. Its step scatters from glass to glass by 0.6 to 1.2 V, depending on the layer, so only the mean of many is a prediction. A state's shares are as our DFT code divides it among the atoms, and another division would give other shares.", "caution": "Some of these results are doubtful; see the notes after them.", "zero_of_the_shifts": "The blank only adds HfO₂ to HfO₂, which should shift nothing, yet its vacuum step lies 0.26 ± 0.05 V from that of the stack with no layer, for an unknown cause. So the zero of these shifts is unsure by about that much, and those from the blank were mostly more negative than the measured ones.", "threshold_shift_of_all_cells_V": {"mean": -0.297, "standard_error": 0.083, "cells": 126, "mean_from_the_stack_with_no_layer": -0.037}, "r2SCAN": {"vacuum_step_hafnia_less_silica_eV": -1.742, "slab_gap_eV": 2.673, "highest_filled_state_shares": {"Si": 0.01, "O": 0.95, "Hf": 0.04, "V": 0.0, "Dy": 0.0}, "lowest_empty_state_shares": {"Si": 0.0, "O": 0.27, "Hf": 0.04, "V": 0.67, "Dy": 0.02}, "threshold_shift_V": -0.28, "largest_force_left_eV_per_angstrom": 0.065, "dopants": {"Dy": {"effective_coordination_number": 4.95, "oxygen_bond_angstrom": 2.258, "share_of_its_oxygens_on_Si": 0.39, "share_of_its_oxygens_on_Hf": 0.39}, "V": {"effective_coordination_number": 3.74, "oxygen_bond_angstrom": 1.706, "share_of_its_oxygens_on_Si": 0.25, "share_of_its_oxygens_on_Hf": 0.38}}, "Si_O_Si_bridges": 41, "oxygens_on_one_Si": 14, "O_O_bonds": 0}, "structure_from_the_learned_potentials": {"cell_angstrom": [10.5, 10.5, 29.0], "elements": "Si O O Si O O Si O O O O O O O O O O O Si Si O Si O O O O Si Si O O Si O O Si Si O Si O Si Si O O O O Si Si O O O O O O O Si Si O O O Si Si Si O O Si O O O Si O O O Si O Hf Hf O Hf O O O Hf O O Hf O O O O O O Hf Hf Hf O O O O Hf O Hf Hf O O Hf Hf O O Hf O Hf Hf O Hf O Hf O Hf O O O O O Hf O O Hf O O O Hf O O O O O O O O O O O Hf O Hf O O O O V O Dy O Dy V O O V Dy O O V O O O Dy O O O", "tags": "110110010111001001101111011001000100010100000111100100100011011010001010111222122112212221121211222211121221122221121111221122121121211221221112111111111111111111111111", "positions_angstrom": [[2.829, 9.392, 10.805], [3.372, 6.615, 9.648], [6.627, 9.704, 5.22], [1.769, 1.467, 11.936], [6.036, 9.502, 15.19], [6.718, 4.893, 7.414], [4.509, 2.993, 8.127], [5.9, 2.891, 8.942], [7.6, 8.615, 7.511], [2.313, 10.352, 19.939], [5.34, 6.139, 11.316], [6.793, 9.926, 9.874], [5.556, 5.339, 5.076], [1.045, 4.351, 5.737], [3.93, 9.813, 9.69], [8.348, 3.036, 8.077], [1.243, 9.675, 5.35], [7.326, 4.775, 9.997], [9.405, 2.207, 11.584], [0.204, 8.68, 6.127], [3.555, 8.203, 11.621], [7.096, 0.271, 11.254], [5.945, 1.13, 11.984], [1.392, 9.052, 10.111], [4.457, 6.346, 7.196], [8.343, 1.231, 10.868], [3.784, 6.643, 11.219], [7.862, 9.688, 6.296], [9.864, 2.401, 6.04], [10.046, 3.041, 10.332], [4.021, 10.445, 8.236], [7.293, 3.114, 5.628], [2.915, 6.08, 5.103], [0.681, 2.284, 9.452], [3.371, 5.82, 8.259], [4.822, 3.277, 6.547], [7.117, 3.914, 8.657], [0.259, 0.738, 9.083], [1.555, 5.878, 5.993], [6.93, 6.11, 10.844], [3.652, 4.265, 8.676], [3.831, 10.454, 5.116], [1.917, 5.953, 7.574], [3.85, 1.557, 8.326], [6.113, 4.17, 6.075], [1.922, 2.674, 17.613], [7.227, 7.369, 9.854], [9.132, 8.681, 18.745], [7.602, 9.823, 12.512], [1.891, 1.73, 5.969], [5.171, 9.845, 7.254], [8.284, 10.2, 16.654], [8.015, 0.734, 6.785], [0.844, 2.901, 6.473], [6.235, 7.863, 15.471], [9.223, 9.119, 5.618], [2.683, 10.059, 7.401], [0.941, 3.118, 8.087], [0.186, 9.609, 9.181], [7.701, 8.755, 9.171], [2.395, 0.167, 5.914], [1.957, 2.21, 10.487], [7.873, 6.154, 12.156], [8.362, 2.306, 6.606], [2.543, 0.058, 11.866], [4.749, 7.971, 5.197], [0.517, 7.113, 5.735], [4.431, 6.442, 5.582], [9.23, 9.076, 9.709], [0.293, 8.938, 7.734], [0.165, 1.309, 12.176], [5.069, 9.499, 5.655], [10.073, 5.811, 18.294], [6.16, 2.048, 19.689], [9.437, 2.017, 19.432], [3.763, 9.08, 22.104], [4.88, 7.331, 22.393], [6.246, 0.328, 23.866], [2.396, 8.175, 18.671], [3.762, 5.585, 22.105], [4.878, 0.33, 22.39], [6.998, 5.242, 17.967], [2.204, 6.435, 16.49], [7.544, 9.074, 23.494], [3.763, 2.082, 22.103], [0.254, 7.26, 20.335], [9.014, 5.577, 22.105], [6.29, 2.074, 21.907], [8.688, 0.324, 23.916], [10.125, 3.812, 20.291], [8.325, 6.803, 18.019], [2.295, 9.078, 23.498], [0.928, 5.214, 19.797], [3.439, 3.832, 23.917], [0.189, 7.366, 12.353], [4.245, 9.676, 17.466], [8.688, 3.823, 23.915], [4.878, 3.833, 22.391], [8.693, 7.326, 23.922], [7.54, 2.073, 23.492], [6.245, 10.132, 17.213], [7.443, 7.078, 19.828], [6.155, 9.395, 19.072], [2.293, 2.08, 23.493], [3.988, 9.182, 19.448], [0.997, 3.831, 23.867], [9.015, 9.074, 22.104], [0.728, 9.049, 19.494], [6.294, 1.621, 17.651], [10.132, 7.326, 22.396], [10.128, 3.825, 22.392], [1.044, 9.069, 21.914], [7.543, 5.575, 23.494], [10.108, 0.162, 20.285], [7.816, 9.212, 20.138], [3.444, 7.333, 23.924], [2.67, 1.92, 20.115], [7.718, 3.205, 19.289], [0.632, 9.577, 17.203], [4.635, 0.661, 20.266], [6.291, 9.072, 21.91], [6.251, 7.326, 23.867], [7.681, 3.344, 17.074], [7.147, 2.99, 15.124], [6.247, 3.829, 23.865], [2.292, 5.581, 23.497], [3.369, 2.348, 18.291], [1.04, 2.074, 21.909], [7.72, 0.732, 19.983], [0.29, 5.533, 16.385], [6.291, 5.576, 21.909], [6.855, 7.934, 16.987], [1.041, 5.574, 21.911], [2.347, 3.922, 20.227], [9.223, 2.239, 17.498], [3.439, 0.332, 23.916], [9.012, 2.073, 22.101], [8.944, 4.71, 16.086], [1.001, 7.325, 23.872], [0.997, 0.33, 23.866], [4.388, 5.786, 18.182], [5.82, 5.708, 19.657], [4.752, 7.381, 20.284], [10.129, 0.325, 22.392], [2.712, 5.882, 12.202], [5.214, 3.813, 20.257], [4.569, 1.584, 14.959], [1.369, 4.212, 17.576], [1.361, 6.578, 13.243], [0.357, 5.494, 14.29], [6.488, 1.091, 14.024], [1.988, 7.694, 14.259], [2.581, 8.71, 16.329], [9.657, 9.219, 16.311], [8.735, 3.059, 12.752], [9.832, 9.368, 14.674], [3.892, 5.845, 16.559], [8.703, 8.108, 13.06], [4.716, 7.223, 15.66], [0.999, 1.931, 18.777], [2.916, 1.461, 14.782], [1.912, 2.13, 16.089], [4.125, 4.44, 15.844], [9.626, 7.408, 16.379], [8.189, 4.662, 13.988], [2.424, 2.196, 13.239], [2.592, 10.354, 14.823], [7.248, 7.096, 14.497]]}, "structure_after_r2SCAN": {"cell_angstrom": [10.5, 10.5, 29.0], "elements": "Si O O Si O O Si O O O O O O O O O O O Si Si O Si O O O O Si Si O O Si O O Si Si O Si O Si Si O O O O Si Si O O O O O O O Si Si O O O Si Si Si O O Si O O O Si O O O Si O Hf Hf O Hf O O O Hf O O Hf O O O O O O Hf Hf Hf O O O O Hf O Hf Hf O O Hf Hf O O Hf O Hf Hf O Hf O Hf O Hf O O O O O Hf O O Hf O O O Hf O O O O O O O O O O O Hf O Hf O O O O V O Dy O Dy V O O V Dy O O V O O O Dy O O O", "tags": "110110010111001001101111011001000100010100000111100100100011011010001010111222122112212221121211222211121221122221121111221122121121211221221112111111111111111111111111", "positions_angstrom": [[2.857, 9.385, 10.795], [3.413, 6.634, 9.632], [6.627, 9.704, 5.22], [1.83, 1.461, 11.879], [6.142, 9.513, 15.018], [6.718, 4.893, 7.414], [4.509, 2.993, 8.127], [5.899, 2.898, 8.946], [7.6, 8.615, 7.511], [2.458, 10.33, 19.738], [5.388, 6.156, 11.31], [6.812, 9.954, 9.812], [5.556, 5.339, 5.076], [1.045, 4.351, 5.737], [3.955, 9.794, 9.68], [8.348, 3.036, 8.077], [1.243, 9.675, 5.35], [7.342, 4.776, 9.984], [9.463, 2.169, 11.546], [0.204, 8.68, 6.127], [3.57, 8.191, 11.616], [7.149, 0.31, 11.17], [6.015, 1.197, 11.885], [1.413, 9.076, 10.105], [4.457, 6.346, 7.196], [8.418, 1.228, 10.763], [3.832, 6.643, 11.196], [7.862, 9.688, 6.296], [9.864, 2.401, 6.04], [10.115, 3.062, 10.348], [4.021, 10.445, 8.236], [7.293, 3.114, 5.628], [2.915, 6.08, 5.103], [0.706, 2.274, 9.436], [3.371, 5.82, 8.259], [4.822, 3.277, 6.547], [7.117, 3.914, 8.657], [0.254, 0.739, 9.065], [1.555, 5.878, 5.993], [6.965, 6.119, 10.81], [3.652, 4.265, 8.676], [3.831, 10.454, 5.116], [1.917, 5.953, 7.574], [3.85, 1.557, 8.326], [6.113, 4.17, 6.075], [2.056, 2.72, 17.467], [7.23, 7.388, 9.838], [9.255, 8.667, 18.533], [7.66, 9.874, 12.43], [1.891, 1.73, 5.969], [5.171, 9.845, 7.254], [8.403, 10.178, 16.467], [8.015, 0.734, 6.785], [0.844, 2.901, 6.473], [6.33, 7.881, 15.292], [9.223, 9.119, 5.618], [2.683, 10.059, 7.401], [0.941, 3.118, 8.087], [0.198, 9.612, 9.177], [7.716, 8.766, 9.153], [2.395, 0.167, 5.914], [2.009, 2.177, 10.424], [7.969, 6.154, 12.069], [8.362, 2.306, 6.606], [2.613, 0.058, 11.857], [4.749, 7.971, 5.197], [0.517, 7.113, 5.735], [4.431, 6.442, 5.582], [9.244, 9.065, 9.716], [0.293, 8.938, 7.734], [0.229, 1.274, 12.13], [5.069, 9.499, 5.655], [10.181, 5.819, 18.116], [6.309, 2.029, 19.493], [9.582, 2.002, 19.238], [3.92, 9.054, 21.897], [5.038, 7.305, 22.186], [6.403, 0.302, 23.658], [2.544, 8.156, 18.46], [3.919, 5.559, 21.898], [5.035, 0.304, 22.183], [7.125, 5.223, 17.783], [2.31, 6.449, 16.297], [7.701, 9.048, 23.287], [3.92, 2.056, 21.896], [0.394, 7.25, 20.126], [9.171, 5.551, 21.898], [6.447, 2.048, 21.7], [8.845, 0.298, 23.709], [10.272, 3.799, 20.088], [8.433, 6.801, 17.826], [2.452, 9.052, 23.291], [1.073, 5.199, 19.588], [3.596, 3.806, 23.71], [0.254, 7.369, 12.186], [4.365, 9.687, 17.28], [8.845, 3.796, 23.708], [5.035, 3.807, 22.184], [8.85, 7.3, 23.715], [7.698, 2.047, 23.284], [6.354, 10.129, 17.031], [7.556, 7.068, 19.63], [6.297, 9.384, 18.879], [2.45, 2.054, 23.286], [4.129, 9.164, 19.249], [1.154, 3.805, 23.66], [9.172, 9.048, 21.897], [0.87, 9.034, 19.272], [6.431, 1.616, 17.457], [10.289, 7.3, 22.189], [10.285, 3.799, 22.184], [1.201, 9.043, 21.707], [7.7, 5.549, 23.287], [10.247, 0.13, 20.08], [7.961, 9.196, 19.946], [3.602, 7.307, 23.717], [2.823, 1.9, 19.931], [7.864, 3.192, 19.12], [0.766, 9.565, 17.031], [4.787, 0.644, 20.063], [6.448, 9.046, 21.703], [6.408, 7.3, 23.66], [7.809, 3.345, 16.917], [7.207, 3.07, 14.997], [6.404, 3.803, 23.658], [2.45, 5.555, 23.29], [3.507, 2.348, 18.101], [1.197, 2.048, 21.702], [7.865, 0.715, 19.79], [0.408, 5.537, 16.232], [6.448, 5.55, 21.702], [6.947, 7.921, 16.809], [1.198, 5.548, 21.704], [2.475, 3.886, 20.058], [9.348, 2.214, 17.309], [3.596, 0.306, 23.708], [9.17, 2.047, 21.894], [9.08, 4.699, 15.946], [1.158, 7.299, 23.665], [1.154, 0.304, 23.659], [4.529, 5.747, 17.94], [5.936, 5.689, 19.446], [4.873, 7.349, 20.074], [10.286, 0.299, 22.185], [2.763, 5.845, 12.145], [5.352, 3.789, 20.053], [4.659, 1.573, 14.825], [1.512, 4.265, 17.488], [1.398, 6.589, 13.108], [0.379, 5.504, 14.126], [6.604, 1.16, 13.905], [2.003, 7.722, 14.124], [2.704, 8.724, 16.147], [9.782, 9.212, 16.135], [8.756, 2.96, 12.732], [9.958, 9.351, 14.5], [3.981, 5.842, 16.332], [8.779, 8.136, 12.9], [4.813, 7.227, 15.449], [1.137, 1.926, 18.59], [3.0, 1.529, 14.656], [1.997, 2.269, 15.918], [4.12, 4.45, 15.577], [9.747, 7.403, 16.191], [8.317, 4.686, 13.866], [2.503, 2.267, 13.123], [2.595, 10.442, 14.727], [7.37, 7.12, 14.345]]}, "notes_on_the_results": {"known_limit": "Where our DFT code holds a lanthanide's 4f shell in the core, it uses pslibrary's PAW files with an added f projector. That projector was set by agreement with VASP, so a repeat in VASP isn't wholly independent. "}, "run_times": ["melt and quench of 2 cells with the learned potential PET-MAD, 64 runs (168 atoms): 2,543 to 5,725 s each on 4 vCPUs (AMD EPYC, Intel Xeon).", "r²SCAN relaxation in our DFT code, 128 runs (168 atoms): 115 to 1,198 s each on 16 vCPUs (AMD EPYC, Intel Xeon).", "HSE06 single point in our DFT code, 4 runs (168 atoms): 693 to 1,513 s each on 16 vCPUs (AMD EPYC, Intel Xeon)."]}